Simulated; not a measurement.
{"formula": "CaAgIn4", "space_group": "Cmcm", "property": "orbital make-up of the electronic states", "method": {"name": "r²SCAN, with Löwdin's projections of the states", "program": "our DFT code", "known_error": "In our tests on 61 crystals, our DFT code and VASP agreed within 0.05 eV on a centre and 1 point on a share nine times in ten, but another choice of orbitals often changes a share by 10 to 60% of itself, and typically moves a centre by 0.1 eV, or by 0.3 for an early metal's d and 0.7 for a metal's p."}, "notes": ["Our DFT code projects the states on free atoms' orbitals, made orthogonal by Löwdin's method, and our own script averages over energy, so counts and shares are approximate.", "A shell's centre is the mean energy of the middle 80% of its filled states, over all its element's atoms, and its marks are the means around their 10% and 90% points. Its count includes its share of the bonds, so a formally empty shell has one too.", "Energies are from the Fermi level, and states are counted down to −12 eV, or −17 for In 5s and In 5p. A shell may have gaps between its marks, so its centre is a mean and needn't be a level. Weight in a distant band can pull a mark far out, and the centre too.", "Densities of states are of both spins, and are converged to about 5%, except beside narrow peaks and in dips. Those at the Fermi level are averaged over about 0.1 eV, so beside a steep edge they take in its tail.", "The rest of the states lies in shells that aren't named, such as most elements' outer s, or in no orbital, as between the atoms. Most metals' empty p shells aren't projected on, so their neighbours' counts and shares take in part of that weight.", "The empty d shell of Ca is projected on for the shares, and not for the counts.", "The d shell of Ca is wide enough to take in part of the neighbours' states, so its weight at the Fermi level can be too high.", "These states are calculated without spin–orbit coupling, which would split In 5p."], "values": {"filled_shells": {"Ag 4d": {"electrons_per_atom": 9.7, "centre_eV": -5.69, "lower_mark_eV": -6.4, "upper_mark_eV": -4.8}, "In 5s": {"electrons_per_atom": 1.3, "centre_eV": -5.46, "lower_mark_eV": -8.6, "upper_mark_eV": -1.5}, "In 5p": {"electrons_per_atom": 2.2, "centre_eV": -3.1, "lower_mark_eV": -7.2, "upper_mark_eV": -0.7}}, "states_at_the_fermi_level_per_eV_per_atom": 0.29, "mean_states_per_eV_per_atom_in_ranges_from_the_fermi_level": {"−1.5 to 0 eV": 0.38, "−0.3 to 0 eV": 0.28, "0 to 0.3 eV": 0.29, "0 to 1.5 eV": 0.39}, "shares_at_the_fermi_level_percent": {"In 5p": 57, "In 5s": 20, "Ca 3d": 15, "Ag 4d": 3, "the rest": 6}, "states_at_the_fermi_level_per_eV_per_atom_of_its_element": {"Ca 3d": 0.27, "Ag 4d": 0.043, "In 5s": 0.085, "In 5p": 0.24}}, "structure": {"cell": {"a": 4.58, "b": 17, "c": 7.633}, "sites": [["Ca", "4c", 0, 0.3732, 0.25], ["Ag", "4c", 0, 0.7271, 0.25], ["In", "4a", 0, 0, 0], ["In", "4c", 0, 0.5615, 0.25], ["In", "8f", 0, 0.1776, 0.0499]], "relaxed_in": "r²SCAN", "starting_structure": "a calculated one from the Alexandria database"}, "ground_state": {"method": "r²SCAN", "program": "our DFT code", "energy_above_hull_meV_per_atom": 16, "magnetic_order": "none"}, "notes_on_the_results": {"notes": ["Within 1.5 eV of the Fermi level the density of states, per eV and atom and averaged over about 0.1 eV, is highest (0.50) at −1.25 eV. Within 1.5 eV of the Fermi level it is lowest (0.27) at −0.25 eV."]}, "run_times": {"this_property": ["Our DFT code, r²SCAN single point with density of states, 2 runs (12 atoms, 320 k-points, 2,025-point k-mesh for the density of states): 49 to 63 s each on 16 vCPUs (AMD EPYC).", "Of these, the runs added for the analysis of the shells (methods run: r²SCAN) used 17 vCPU-minutes.", "Of these, the runs added for the analysis of the Fermi level (methods run: r²SCAN) used 13 vCPU-minutes.", "A calculation may also rest on runs that weren't added for it."]}}